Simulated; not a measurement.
{"formula": "La2Pd4ZnSn3", "space_group": "P-4m2", "property": "Mössbauer parameters", "of": {"nucleus": "119Sn"}, "method": {"name": "r²SCAN", "program": "dft", "known_error": "In our tests its isomer shifts missed 27 measured ones by 0.12 mm/s on average, and its splittings were typically a quarter off, and too large for tin(II)."}, "notes": ["The parameters are for atoms at rest. Velocities are for the γ ray of 23.87 keV. The splitting has the sign of eQVzz, for the excited level's tabulated quadrupole moment Q of −132 mb (Stone, IAEA, INDC(NDS)-0833, 2021). A site's number counts its element's sites in the structure's order.", "The isomer shift is against CaSnO₃ or SnO₂, from the density at the nucleus by a straight line that is fitted to the measured shifts of 27 sites. How well it ranks similar crystals hasn't been tested.", "Spin–orbit coupling is left out, which can move the gradients at and beside Sn. In our tests it moved some heavy elements' by next to nothing, and Bi's in Bi₂Se₃ by over half."], "structure": {"cell": {"a": 4.612, "c": 10.358}, "sites": [["La", "2g", 0, 0.5, 0.2475], ["Pd", "1a", 0, 0, 0], ["Pd", "1b", 0.5, 0.5, 0], ["Pd", "2g", 0, 0.5, 0.6184], ["Zn", "1c", 0.5, 0.5, 0.5], ["Sn", "1d", 0, 0, 0.5], ["Sn", "2g", 0, 0.5, 0.8701]], "relaxed_in": "r²SCAN", "starting_structure": "a calculated one from the Alexandria database"}, "values": {"sites": {"Sn1": {"isomer_shift_mm_per_s": 1.7, "quadrupole_splitting_mm_per_s": 0.34, "Vzz_1e21_V_per_m2": -4.1, "asymmetry": 0, "Vzz_axis": "along c"}, "Sn2": {"isomer_shift_mm_per_s": 1.71, "quadrupole_splitting_mm_per_s": -0.09, "Vzz_1e21_V_per_m2": 1.0, "asymmetry": 0.46, "Vzz_axis": "along c (towards a neighbouring Pd)"}}, "mean_isomer_shift_mm_per_s": 1.71}, "ground_state": {"method": "r²SCAN", "program": "dft", "energy_above_hull_meV_per_atom": 21, "magnetic_order": "none"}, "notes_on_the_results": {"notes": ["By Löwdin's projections, Sn1's valence shell holds 1.40 s and 3.16 p electrons, of which the p orbital along the axis of Vzz holds 1.03 electrons, and the two across it 1.06 each on average; Sn2's valence shell holds 1.38 s and 2.94 p electrons, of which the p orbital along the axis of Vzz holds 0.95 electrons, and the two across it 0.99 each on average. These counts move charge from anions to cations, so they compare only between sites with like neighbours, and to about 0.03 electron. In our tests an imbalance of under 0.2 electron followed the gradient poorly. In a few test crystals an s electron was worth about +3.6 mm/s of shift, and a p electron −0.4."]}, "run_times": {"this_property": ["r²SCAN single point with electric field gradients, 2 runs (10 atoms): 23 s (864 k-points) and 33 s (1,800 k-points) on 16 vCPUs (AMD EPYC).", "r²SCAN single point (10 atoms, 384 k-points): 53 s on 4 vCPUs (AMD EPYC).", "Together these used 18 vCPU-minutes."]}}